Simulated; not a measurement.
{"formula": "Ba2TeO5", "space_group": "C2", "property": "large polarons", "method": {"name": "r²SCAN, by Fröhlich's model and Feynman's solution of it, from the band masses, the Born charges and the vibrations at Γ", "program": "dft", "known_error": "In our tests on six simple semiconductors and halides, the electrons' coupling lay within 20% of the value that follows from measurements in five (listed by Devreese, arXiv:cond-mat/0004497) and was half of it in CuCl (whose measured phonon we took from memory), and holes, edges of d or f bands and compounds of Pb, Bi or Po weren't tested."}, "notes": ["Spin–orbit coupling is left out. Where an edge is made of the levels of Te, other than s levels, it can change that carrier's mass severalfold, and the other values change with the mass.", "Masses are in electron masses, at the polar phonons' energy from each band edge, and α is the Fröhlich coupling. The model leaves out short-range forces, which can trap a carrier whatever its α.", "Here k is in the reciprocal vectors of the cell that is given.", "The remaining notes are on the crystal's structure and ground state.", "The gap in r²SCAN is typically 20 to 30% too narrow, by our tests."], "caution": "The crystal's structure or ground state is in some doubt; see the notes after the results.", "values": {"electron_frohlich_coupling": 2.99, "electron_polaron_binding_meV": 134, "electron_polaron_mass_m_e": 1.1, "hole_frohlich_coupling": 7.9, "hole_polaron_binding_meV": null, "hole_polaron_mass_m_e": null, "mean_longitudinal_polar_phonon_meV": 43}, "structure": {"cell": {"a": 11.067, "b": 5.206, "c": 6.698, "beta": 122.28}, "sites": [["Ba", "4c", 0.2209, 0, 0.7391], ["Te", "2a", 0, 0.9785, 0], ["O", "2a", 0, 0.6226, 0], ["O", "4c", 0.0337, 0.1015, 0.2889], ["O", "4c", 0.202, 0.0001, 0.1255]], "relaxed_in": "r²SCAN", "starting_structure": "a calculated one from the Alexandria database"}, "ground_state": {"method": "r²SCAN", "program": "dft", "energy_above_hull_meV_per_atom": 101, "magnetic_order": "none"}, "notes_on_the_results": {"notes": ["ε∞ is 2.98 and ε₀ is 7.92, and 1/ε∞ − 1/ε₀, as a mean over directions, is 0.209. The longitudinal polar modes that screen most lie between 21 and 92 meV. One mean stands for them only roughly.", "Electrons, at Γ: the conductivity mass is 0.60, and α uses ⟨√m⟩² = 0.59. Summed over the polar modes, α is 2.99, and with a mean phonon of 43 meV the length √(ħ/2mω) is 12.2 Å. The polaron is bound by 134 meV, and its mass is 1.1.", "Holes, at a point near k = (0.59, 0.03, −0.55): the conductivity mass is 3.5, and α uses ⟨√m⟩² = 4.1. Summed over the polar modes, α is 7.90, and with a mean phonon of 43 meV the length √(ħ/2mω) is 4.7 Å. The polaron is bound by 406 meV, and its mass is 180. With the band's anisotropy, the coupling adds to the polaron's mass, to first order, as α = 10.66 would in a round band. By direction and band, the masses run from about 1.4 to 20 or more, so one mass stands for them only roughly. The polaron's binding and mass count as no value, since so strongly coupled a carrier may well trap itself and hop, which a large polaron's model doesn't describe. Many carriers would lie further from the edge than the band was followed, so the conductivity mass and the polaron's mass are rough.", "Each band within 0.12 eV of an edge is calculated out to 0.4 Å⁻¹ from it, and interpolated smoothly between the calculated directions. The conductivity mass is from the carriers' mean squared speed in those bands, by Boltzmann's weights. Their kT is set to two fifths of the phonons' energy, so that a parabolic band's current would be carried at that energy.", "For the coupling and the range of masses, a band is taken as a parabola in each direction, which understates α and the polaron's mass where it flattens further out. Where it doesn't reach the phonons' energy, the parabola is fitted where it comes nearest to that, and is rough. In the coupling, a split-off band counts by its Boltzmann factor at 300 K, or is left out if it's over 0.04 eV away and flat in some direction. A polaron's mass is the conductivity mass times the factor that Feynman's whole solution gives for the ellipsoid that best fits its band.", "The remaining notes are on the crystal's structure and ground state.", "Another structure of this formula, one from OQMD in space group C2/c, lies 63 meV per atom below the crystal."]}, "run_times": {"this_property": ["r²SCAN DFPT Γ-point phonons, permittivity and Born charges with their ground state (8 atoms, 60 k-points, further k-points of its own for the field's response): 22 s on 16 vCPUs (Intel Xeon).", "r²SCAN single point with band energies, 4 runs (8 atoms, 60 k-points): from 9 s (bands at 1 k-point) to 38 s (bands at 98 k-points) on 4 vCPUs (Intel Xeon), summing to 73 s.", "r²SCAN single point with band energies (8 atoms, 60 k-points, bands at 393 k-points): 17 s on 16 vCPUs (Intel Xeon).", "r²SCAN single point with band energies, 3 runs (8 atoms, 60 k-points, bands at 15 k-points): 8 to 23 s each on 4 vCPUs, summing to 46 s.", "Together these used 18 vCPU-minutes."]}}